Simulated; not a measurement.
{"material": "Two layers of GaS, parallel, at +4% biaxial strain", "series": ["Two layers of GaS, parallel: the biaxial strain changes"], "method": "Plane-wave PAW DFT in VASP, with static nuclei and a dipole correction, for a free-standing stack. It's relaxed in r²SCAN+rVV10 at 480 eV and 12×12 k-points, and again in each of rev-vdW-DF2, optB86b-vdW and LDA, on that method's own lattice. The lattice is the lone layer's, with the stated strain (positive is tensile). HSE06-D3(BJ) gives single points on the r²SCAN+rVV10 structures, at 350 eV and 9×9 k-points. Levels are generalised Kohn–Sham ones, on the mesh and the lines of symmetry, or for HSE06 on its mesh and at the main method's edges and valleys. Spin–orbit coupling is left out unless it's named, and starts with spin were tried in r²SCAN+rVV10. Each layer's type of structure is assumed, and it may never have been made in that form. The whole upper layer is shifted along the cell's long diagonal, and at each shift only its mean place in the plane is held. Each stacking keeps its symmetry, which in the hollows is threefold. Barriers and stresses are read from a Fourier series through those energies and slopes. Real bilayers switch by moving their walls, so the barrier gives no coercive field. The FFT grids are set by hand, so that compared runs share them, and VASP warns wherever one is under its accurate size.", "definitions": "In the eclipsed stacking the facing anions lie over each other, and the hollow ones are a third and two thirds of the cell's long diagonal from it. A stacking's letters are its planes' sites from the bottom, with capitals for the anions and a space between layers. Two layers are parallel if the sites run the same way from the first plane of each to its second. The binding energy is against the layers alone on the same lattice, per area of one interface, and a spacing is between the facing planes of atoms. The potential's step is the electrostatic potential in the vacuum above less that below, and so is positive where the dipole points up. An electron's vacuum level is that much higher below than above. The polarisation is the dipole per area, which is ε₀ times the step. The moved electrons are those that cross the middle of a gap as the layers are put together.", "known_errors": ["Against measurements, r²SCAN+rVV10's mean absolute error, as a share of their mean, is 16% for the steps of BN's and four dichalcogenides' parallel stacks of 2 to 6 layers (chiefly Wang et al., arXiv:2108.07659, and Cao et al., arXiv:2407.20303; 14 values, mostly too low; 18% in changes between like cases, with 13 of 16 the right way; mark met); 2.8% for a BN bilayer's steps up to 1.7 GPa (arXiv:2609.30491; 5 values, mostly too high; 13% in changes between like cases, with 10 of 10 the right way; mark met); 6% for the splittings at K between the layers of WSe₂ (2 values; 36% in changes between like cases, with 1 of 1 the right way; mark met); 7% for bilayers' shear modes (10 values, mostly too low; 29% in changes between like cases, with 4 of 4 the right way; mark met); 6% for their breathing modes (7 values, mostly too low; 48% in changes between like cases, with 5 of 5 the right way; mark met); 51% for a shear wall's width in WS₂ (Weston et al., arXiv:1911.12664, who don't define it; 1 value, too high; mark missed); 0.3% for hexagonal layers' lattice constants, against their bulk crystals' (11 values, mostly too high; 2.2% in changes between like cases, with 53 of 53 the right way; mark met); 1.6% for the distances between layers' middles, against their bulk crystals' (13 values, mostly too high; 3.4% in changes between like cases, with 67 of 67 the right way; mark met). The marks are our own, and were set beforehand.", "Barriers and binding energies weren't checked against measurements. In an early sample of these bilayers, the bridge's energy differs from the RPA's by 6% (40 cases, and 30% at worst) in r²SCAN+rVV10, and by 77% (40 cases, mostly above, and 124% at worst) in HSE06-D3(BJ). Neither the RPA nor HSE06-D3(BJ) has its own spacings, on which that energy depends steeply.", "The LDA has no long-range dispersion. Its binding energies in an early sample of bilayers differ from r²SCAN+rVV10's by 34% (144 cases, mostly below, and 50% at worst).", "In an early sample, Quantum ESPRESSO differs from VASP by 7% (47 cases, mostly below, and at worst −9.9 against +1.9 mV) in the step, and 11% (56 cases, mostly below, and 18% at worst) in the bridge's energy. Each such percentage is the sum of the differences' sizes over the sum of the values'. A later case can differ by more than the sample's worst.", "A Janus layer's own step differs between the codes through Quantum ESPRESSO's potentials, which were made for PBE. In one MoSSe layer its step is 11% under VASP's with PseudoDojo's and 5% over with SG15's, while harder potentials move VASP's by under 2%.", "Band edges and gaps weren't checked against measurements. These methods' gaps, HSE06's included, are usually under a free layer's quasiparticle gap."], "layers_from_the_bottom": [{"layer": "GaS", "structure": "of GaSe's type", "r²SCAN+rVV10": {"own_lattice_constant_A": 3.576, "strain_percent": 4.0, "size_of_its_own_step_V": 0.0}}], "symmetry": "The two hollow stackings are each other's mirror images, with the same energy and opposite dipoles. So only the first is listed, and the bridge and the eclipsed stacking have no vertical dipole.", "lattice_constant_A": {"r²SCAN+rVV10": 3.719, "rev-vdW-DF2": 3.744, "optB86b-vdW": 3.736, "LDA": 3.674}, "binding_energy_in_the_lower_hollow_meV_per_A2": {"r²SCAN+rVV10": 14.91, "LDA": 9.2}, "stackings": {"first hollow": {"sites": "AbbA BccB", "spacing_A": {"r²SCAN+rVV10": 3.12, "rev-vdW-DF2": 3.065, "optB86b-vdW": 3.065, "LDA": 2.93}, "potential's_step_mV": {"r²SCAN+rVV10": 4.5, "rev-vdW-DF2": -0.6, "optB86b-vdW": -0.3, "LDA": -5.4, "HSE06-D3(BJ)": 8.4}, "upward_force_left_on_the_upper_layer_eV_per_A_per_cell": {"HSE06-D3(BJ)": -0.056}, "electrons_moved_up_1e12_per_cm2": {"r²SCAN+rVV10": [0.33]}, "rise_of_the_mean_potential_at_the_atoms_between_the_layers_mV": {"r²SCAN+rVV10": 3.3, "rev-vdW-DF2": -1.2, "rev-vdW-DF2 with spin–orbit coupling": -1.3, "optB86b-vdW": -1.0, "LDA": -7.6, "HSE06": 7.8}, "shear_mode_of_rigid_layers_per_cm": {"r²SCAN+rVV10": 17.8, "rev-vdW-DF2": 17.5, "optB86b-vdW": 17.6, "LDA": 19.2}, "breathing_mode_of_rigid_layers_per_cm": {"r²SCAN+rVV10": 31.0, "rev-vdW-DF2": 30.6, "optB86b-vdW": 30.8, "LDA": 31.5}, "gap_eV": {"r²SCAN+rVV10": 1.753, "rev-vdW-DF2": 1.172, "rev-vdW-DF2 with spin–orbit coupling": 1.171, "optB86b-vdW": 1.252, "LDA": 1.318, "HSE06": 2.24}, "valence_and_conduction_edges_against_the_vacuum_above_eV": {"r²SCAN+rVV10": [-5.997, -4.244], "rev-vdW-DF2": [-5.984, -4.812], "rev-vdW-DF2 with spin–orbit coupling": [-5.982, -4.811], "optB86b-vdW": [-5.952, -4.7], "LDA": [-5.873, -4.554], "HSE06": [-6.291, -4.051]}, "their_places": {"r²SCAN+rVV10": ["0.17 of the way from Γ to M, with 51% and 49% on the layers from the bottom", "Γ, with 48% and 52% on the layers from the bottom"], "rev-vdW-DF2 with spin–orbit coupling": ["0.18 of the way from Γ to K, with 50% and 50% on the layers from the bottom", "Γ, with 48% and 52% on the layers from the bottom"], "HSE06": ["0.14 of the way from Γ to K, with 51% and 49% on the layers from the bottom", "Γ, with 47% and 53% on the layers from the bottom"]}}, "bridge": {"sites": "midway between the hollows", "energy_over_the_first_hollow_meV_per_cell": {"r²SCAN+rVV10": 16.92, "LDA": 18.07, "HSE06-D3(BJ)": 22.42}, "spacing_A": {"r²SCAN+rVV10": 3.249, "LDA": 3.083}, "upward_force_left_on_the_upper_layer_eV_per_A_per_cell": {"HSE06-D3(BJ)": -0.054}}, "eclipsed": {"sites": "AbbA AbbA", "energy_over_the_first_hollow_meV_per_cell": {"r²SCAN+rVV10": 75.76, "optB86b-vdW": 79.01, "LDA": 66.6, "HSE06-D3(BJ)": 105.48}, "spacing_A": {"r²SCAN+rVV10": 3.863, "rev-vdW-DF2": 3.769, "optB86b-vdW": 3.754, "LDA": 3.737}, "upward_force_left_on_the_upper_layer_eV_per_A_per_cell": {"HSE06-D3(BJ)": -0.058}}}, "sliding_between_the_hollows": {"change_in_the_step_from_the_first_to_the_second_mV": {"r²SCAN+rVV10": -8.9, "rev-vdW-DF2": 1.1, "optB86b-vdW": 0.6, "LDA": 10.8, "HSE06-D3(BJ)": -16.8}, "half_the_change_in_polarisation_pC_per_m": {"r²SCAN+rVV10": 0.039, "rev-vdW-DF2": 0.005, "optB86b-vdW": 0.003, "LDA": 0.048, "HSE06-D3(BJ)": 0.074}, "methods_agree_on_that_change's_sign": "no", "barrier_from_the_lower_hollow_meV_per_cell": {"r²SCAN+rVV10": 16.92, "LDA": 18.07}, "barrier_from_the_lower_hollow_meV_per_A2": {"r²SCAN+rVV10": 1.412, "LDA": 1.546}, "largest_shear_stress_out_of_the_lower_hollow_MPa": {"r²SCAN+rVV10": 335.0, "optB86b-vdW": 338.0, "LDA": 376.0}}, "lone_wall_between_opposite_domains": {"model": "These are worked out from each method's sliding curve and the layer's stiffness, by the continuum Frenkel–Kontorova model of two flat sheets that share the strain, and not from a cell with a wall in it. A shear wall runs along the slip, and a tensile one across it. The width is the slip over its steepest gradient.", "layer's_C11_and_C12_N_per_m": {"r²SCAN+rVV10": [72.1, 13.5], "rev-vdW-DF2": [63.8, 9.9], "optB86b-vdW": [65.0, 10.3], "LDA": [70.5, 11.5]}, "shear_wall's_energy_eV_per_nm": {"r²SCAN+rVV10": 0.728, "rev-vdW-DF2": 0.702, "optB86b-vdW": 0.714, "LDA": 0.766}, "shear_wall's_width_nm": {"r²SCAN+rVV10": 3.86, "rev-vdW-DF2": 3.75, "optB86b-vdW": 3.71, "LDA": 3.66}, "tensile_wall's_energy_eV_per_nm": {"r²SCAN+rVV10": 1.142, "rev-vdW-DF2": 1.079, "optB86b-vdW": 1.101, "LDA": 1.183}, "tensile_wall's_width_nm": {"r²SCAN+rVV10": 6.06, "rev-vdW-DF2": 5.77, "optB86b-vdW": 5.72, "LDA": 5.66}}, "r²SCAN+rVV10_along_the_long_diagonal": {"shift_from_the_eclipsed_stacking_A": [0.0, 1.074, 2.147, 2.684, 3.221], "energy_meV_per_cell": [75.76, 48.87, 0.0, 9.65, 16.92], "spacing_A": [3.863, 3.535, 3.12, 3.192, 3.249], "potential's_step_mV": [0.0, 1.0, 4.5, 2.8, 0.0]}, "r²SCAN+rVV10_structure_in_the_first_hollow": {"cell_A": [[3.2211, -1.8597, 0.0], [3.2211, 1.8597, 0.0], [0.0, 0.0, 27.0]], "fractional_positions": {"S": "0.0000 0.0000 0.2772; 0.0000 0.0000 0.4422; 0.3333 0.3333 0.5578; 0.3333 0.3333 0.7228", "Ga": "0.3333 0.3333 0.3145; 0.3333 0.3333 0.4050; 0.6667 0.6667 0.5950; 0.6667 0.6667 0.6855"}}, "run_times": ["r²SCAN+rVV10 relaxation in VASP, 4 runs (4 atoms): 209 to 464 s each on 8 vCPUs (AMD EPYC).", "r²SCAN+rVV10 relaxation in VASP, 4 runs (4 to 8 atoms): 458 to 976 s each on 16 vCPUs (AMD EPYC).", "r²SCAN+rVV10 relaxation in VASP, 4 runs (8 atoms): 546 to 1,459 s each on 32 vCPUs (AMD EPYC, Intel Xeon).", "r²SCAN+rVV10 single point and bands in VASP (8 atoms): 306 s on 32 vCPUs (AMD EPYC).", "r²SCAN+rVV10 single points in VASP (8 atoms): 940 s on 16 vCPUs (AMD EPYC).", "rev-vdW-DF2 relaxation in VASP, 7 runs (4 to 8 atoms): 80 to 477 s each on 8 vCPUs (AMD EPYC, Intel Xeon).", "rev-vdW-DF2 relaxation in VASP, 3 runs (8 atoms): 296 to 590 s each on 16 vCPUs (AMD EPYC, Intel Xeon).", "rev-vdW-DF2 single point and bands in VASP (8 atoms): 192 s on 16 vCPUs (AMD EPYC).", "rev-vdW-DF2 single point and bands with spin–orbit coupling in VASP (8 atoms): 647 s on 32 vCPUs (AMD EPYC).", "rev-vdW-DF2 single points in VASP (8 atoms): 622 s on 8 vCPUs (Intel Xeon).", "optB86b-vdW relaxation in VASP, 7 runs (4 to 8 atoms): 80 to 422 s each on 8 vCPUs (AMD EPYC).", "optB86b-vdW relaxation in VASP, 3 runs (8 atoms): 298 to 358 s each on 16 vCPUs (AMD EPYC, Intel Xeon).", "optB86b-vdW single point and bands in VASP (8 atoms): 242 s on 16 vCPUs (AMD EPYC).", "optB86b-vdW single points in VASP (8 atoms): 734 s on 8 vCPUs (AMD EPYC).", "LDA relaxation in VASP, 7 runs (4 to 8 atoms): 46 to 298 s each on 8 vCPUs (AMD EPYC, Intel Xeon).", "LDA relaxation in VASP, 3 runs (8 atoms): 227 to 352 s each on 16 vCPUs (AMD EPYC).", "LDA single point and bands in VASP (8 atoms): 186 s on 16 vCPUs (AMD EPYC).", "LDA single points in VASP (8 atoms): 766 s on 8 vCPUs (AMD EPYC).", "HSE06-D3(BJ) single point in VASP, 3 runs (8 atoms): 1,685 to 2,696 s each on 32 vCPUs (AMD EPYC, Intel Xeon).", "r²SCAN+rVV10 single points with spin in VASP (8 atoms): 1,004 s on 16 vCPUs (Intel Xeon).", "r²SCAN+rVV10 single points of the layers, together and alone, in VASP (8 atoms): 546 s on 16 vCPUs (AMD EPYC)."]}